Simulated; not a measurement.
{"formula": "CsCoIO6", "space_group": "P312", "property": "effective masses", "method": {"name": "r²SCAN without spin–orbit coupling or phonons, as the bare bands' conductivity masses, averaged over each edge's carriers at 300 K", "program": "The DFT code and BoltzTraP2 26.3.1"}, "notes": ["A carrier's mass is the harmonic mean over directions.", "The distance to the next band is the least at one k-point, among the states within 0.1 eV of the edge.", "The masses are averaged over magnetic domains.", "The moments are held in their order, which a real crystal may have lost at 300 K. Another order, even of nearly the same energy, can halve or double a heavy mass.", "Values are capped at 50 mₑ. A heavier mass is only rough, and the interpolation's noise can make it far too light.", "The magnetic cell is 4 times as large as the crystal's primitive cell. That folds the bands, so the next band can be the same one, brought from another wavevector.", "The remaining notes are on the crystal's structure and ground state.", "r²SCAN can choose the wrong magnetic order, or give one to a crystal that really has none."], "caution": "Some of these results are doubtful; see the notes after them.", "values": {"electron_mass_mₑ": "over 50", "electron_masses_by_direction_mₑ": {"in the ab plane": "over 50", "along c": "over 50"}, "electron_density_of_states_mass_mₑ": 23, "effective_density_of_conduction_states_at_300_K_per_cm3": 2.7e+21, "distance_to_the_next_conduction_band_of_its_spin_eV": 0.0, "hole_mass_mₑ": 18, "hole_masses_by_direction_mₑ": {"in the ab plane": 12, "along c": "over 50"}, "hole_density_of_states_mass_mₑ": 13, "effective_density_of_valence_states_at_300_K_per_cm3": 1.2e+21, "distance_to_the_next_valence_band_of_its_spin_eV": 0.01}, "structure": {"cell": {"a": 4.987, "c": 6.87}, "sites": [["Cs", "1a", 0, 0, 0], ["Co", "1d", "1/3", "2/3", 0.5], ["I", "1f", "2/3", "1/3", 0.5], ["O", "6l", 0.0036, 0.3844, 0.655]], "relaxed_in": "r²SCAN", "starting_structure": "a calculated one from the Open Quantum Materials Database"}, "ground_state": {"method": "r²SCAN", "program": "dft", "energy_above_hull_meV_per_atom": 31, "magnetic_order": "antiferromagnetic"}, "notes_on_the_results": {"notes": ["Electrons: 87 mₑ in the ab plane and 500 along c, with a harmonic mean of 120. Their density-of-states mass, with all bands and valleys, is 22.8 mₑ. At the edge's own wavevector, the next band of its spin lies 0.04 eV higher. Among the states within 0.1 eV of the edge, that vertical distance falls to zero.", "Holes: 12.0 mₑ in the ab plane and 540 along c, with a harmonic mean of 17.7. Their density-of-states mass, with all bands and valleys, is 13.2 mₑ. At the edge's own wavevector, the next band of its spin lies 0.15 eV lower. Among the states within 0.1 eV of the edge, that vertical distance falls to about 0.01 eV.", "The gap of these bands, 0.93 eV, is well under HSE06's, 3.11, but HSE06 can overstate the gaps of such compounds, so either may be the nearer.", "The remaining notes are on the crystal's structure and ground state.", "In its magnetic order, a distortion strains the crystal by up to 0.6% and shifts atoms by up to 0.06 Å, which is averaged out in the structure that is given.", "Without a U, the gap in r²SCAN of a compound with moments on an open d shell can be several times too narrow."], "on_the_method": {"known_error": "We have no test on magnets or on bands as narrow as its electrons' and holes', whose masses depend strongly on the functional, and whose real carriers often hop as small polarons."}}, "run_times": {"this_property": ["r²SCAN single point with band energies, 5 runs (36 atoms, 72 k-points, spin-polarised): from 98 s (bands at 1 k-point) to 11 min (bands at 320 k-points) on 16 vCPUs (Intel Xeon), summing to 30 min.", "BoltzTraP2, band interpolation and Boltzmann transport (36 atoms, 16 bands, 149 irreducible k-points): 6 s on 4 vCPUs (AMD EPYC).", "Together these used 7.9 vCPU-hours."]}}